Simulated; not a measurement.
{"material": "TiNi₂Ga on Si(001)", "family": "metallic compounds on silicon and germanium", "design": {"semiconductor": "Si", "face": "(001)", "contact": "TiNi2Ga"}, "name": "TiNi₂Ga on Si(001)", "semiconductor": "Si", "semiconductor_face": "(001)", "contact": "TiNi2Ga", "contact_structure": "relaxed from COD 1522461", "contact_space_group": "Fm-3m", "spin": "none, so any magnetic order is left out", "terminating_element": null, "segregated_element": null, "method": "Periodic cells of alternating semiconductor and contact, each with two interfaces and its own orientation of the contact, which takes the strain. The learned potential PET-MAD chose each cell's endings and arrangement. Our DFT code then relaxed all but the semiconductor's middle in r²SCAN (PAW, 480 eV). A barrier joins r²SCAN's Fermi level to the bulk's HSE06 band edges through the electrostatic potential in that middle, with spin–orbit coupling in the valence edge. It and the interface energy are means of the cell's two interfaces. The interface energy is against the bulk semiconductor and the strained contact, whose strain energy is the learned potential's, at the chemical potentials given, and against the pure element for any added atoms. A relaxation has settled once its forces are under 0.12 eV/Å and the next step promises under 0.03 eV, or once they are under 0.35 eV/Å and two steps have gained under 0.03 eV.", "check_against_measurements": {"summary": "This method failed its comparison with measurements on such contacts. Against published barriers of 12 compound contacts on Si and Ge, half of them sputtered nitrides and most with one reading, it was 0.30 eV off (root mean square). The difference between two contacts was 0.36 eV off, which is worse than the 0.26 eV of predicting none, and had the right sign in only 7 of 18 pairs that differ by 0.2 eV or more. Three of the nitrides, including the worst miss, had an amorphous layer at the interface, which the calculation lacks, but it fails without them too. SiGe and interface energies are unchecked. So these values are this method's, and aren't known to be a real contact's.", "properties": {}}, "notes": ["every interface is clean and at 0 K; the search lets the outer 3 to 4 Å of each crystal mix, which for a reactive metal can take up most or all of the contact, as that may be only 11 Å thick", "the search is short and can miss the lowest arrangement, and the barriers have no image lowering or band bending", "the k-mesh is shifted to leave out the zone's centre, so states at a band's very edge aren't sampled; a negative barrier means that the Fermi level lies in the band, and its size is rough", "VASP supplied the band edges' small steps from the k-mesh to the true extrema, and the spin–orbit shift"], "caution": "Some of these results are doubtful; see the notes after them.", "electron_barrier_eV": 0.38, "hole_barrier_eV": 0.74, "hse06_band_gap_eV": 1.12, "interface_energy_J_per_m2": 0.35, "values_are": "means over the cells", "cells_without_a_result": 0, "barrier_standard_error_eV": 0.08, "barrier_standard_error_is": "from the 0.14 eV by which such a contact's cells usually scatter", "chemical_potentials_against_the_elements_eV": {"Si": 0.0, "Ti": -0.75, "Ni": -0.37, "Ga": -0.75}, "cells": [{"contact_face": "(100)", "contact_strains_percent": [-6.7, -6.7], "area_angstrom2": 59.2, "formula": "Ga16Ni41Si72Ti19", "electron_barrier_eV": 0.32, "hole_barrier_eV": 0.8, "interface_energy_J_per_m2": 0.09, "rough_electron_barriers_at_the_semiconductors_upper_and_lower_faces_from_the_field_in_its_middle_eV": [0.43, 0.2], "k_mesh": [4, 4, 1], "largest_force_eV_per_angstrom": 0.107, "relaxation_settled": true, "thickest_mixed_layer_angstrom": 0.5, "contact_atoms": 76, "contact_atoms_over_3.6_angstrom_from_the_semiconductors": 48, "structure_from_the_learned_potential": {"lattice_angstrom": [[7.693, 0.0, 0.0], [0.0, 7.693, 0.0], [2.182, -3.857, 39.077]], "species": ["Ni", "Ni", "Ni", "Ni", "Ni", "Ni", "Ni", "Ni", "Ga", "Ga", "Ga", "Ga", "Ti", "Ti", "Ti", "Ti", "Ni", "Ni", "Ni", "Ni", "Ni", "Ni", "Ni", "Ni", "Ti", "Si", "Si", "Si", "Si", "Ti", "Si", "Si", "Si", "Si", "Si", "Si", "Si", "Si", "Si", "Si", "Si", "Si", "Si", "Si", "Si", "Si", "Si", "Si", "Si", "Si", "Si", "Si", "Si", "Si", "Si", "Si", "Si", "Si", "Si", "Si", "Si", "Si", "Si", "Si", "Si", "Si", "Si", "Si", "Si", "Si", "Si", "Si", "Si", "Si", "Si", "Si", "Si", "Si", "Si", "Si", "Si", "Si", "Si", "Si", "Si", "Si", "Si", "Si", "Si", "Si", "Si", "Si", "Si", "Si", "Ni", "Si", "Si", "Si", "Si", "Ti", "Ni", "Ni", "Ni", "Ni", "Ni", "Ni", "Ni", "Ni", "Ti", "Ti", "Ti", "Ti", "Ga", "Ga", "Ga", "Ga", "Ni", "Ni", "Ni", "Ni", "Ni", "Ni", "Ni", "Ni", "Ti", "Ti", "Ti", "Ti", "Ga", "Ga", "Ga", "Ga", "Ni", "Ni", "Ni", "Ni", "Ni", "Ni", "Ni", "Ni", "Ti", "Ti", "Ti", "Ti", "Ga", "Ga", "Ga", "Ga"], "cartesian_positions_angstrom": [[1.96, 3.908, -16.439], [1.924, 7.648, -16.435], [3.932, 1.939, -16.424], [7.628, 1.908, -16.43], [7.701, 5.791, -16.302], [3.862, 5.777, -16.298], [5.779, 0.037, -16.27], [5.772, 3.819, -16.275], [1.933, 1.933, -15.053], [1.934, 5.775, -14.824], [5.782, 5.775, -14.822], [5.782, 1.928, -14.7], [3.727, 0.155, -14.578], [3.729, 3.706, -14.57], [0.144, 0.156, -14.565], [0.137, 3.71, -14.588], [7.609, 5.773, -13.269], [3.952, 5.778, -13.27], [5.782, 3.979, -13.118], [5.779, 7.57, -13.116], [1.933, 7.058, -12.725], [1.934, 4.492, -12.727], [4.499, 1.93, -12.602], [7.061, 1.929, -12.599], [1.933, 1.928, -12.411], [3.85, 7.637, -11.751], [0.016, 7.635, -11.746], [3.852, 3.918, -11.748], [7.709, 3.917, -11.749], [5.777, 5.776, -11.518], [3.907, 1.93, -10.284], [7.639, 1.928, -10.284], [3.756, 5.778, -10.151], [0.1, 5.777, -10.145], [1.926, 1.928, -8.973], [5.772, 1.925, -8.861], [5.772, 5.77, -8.796], [1.931, 5.775, -8.731], [1.925, 3.792, -7.49], [1.925, 0.063, -7.489], [5.77, 3.831, -7.482], [5.771, 0.018, -7.482], [3.848, 3.835, -6.123], [3.849, 0.012, -6.122], [0.0, 3.836, -6.124], [0.0, 0.011, -6.123], [3.846, 5.77, -4.76], [3.846, 1.923, -4.76], [0.0, 5.77, -4.76], [0.0, 1.923, -4.76], [5.77, 1.923, -3.4], [5.77, 5.77, -3.4], [1.923, 1.923, -3.4], [1.923, 5.77, -3.4], [5.77, 3.846, -2.04], [5.77, 7.693, -2.04], [1.923, 3.846, -2.04], [1.923, 7.693, -2.04], [0.0, 0.0, -0.68], [0.0, 3.846, -0.68], [3.846, 0.0, -0.68], [3.846, 3.846, -0.68], [0.0, 1.923, 0.68], [0.0, 5.77, 0.68], [3.846, 1.923, 0.68], [3.846, 5.77, 0.68], [1.923, 5.77, 2.04], [1.923, 1.923, 2.04], [5.77, 5.77, 2.04], [5.77, 1.923, 2.04], [1.923, 7.693, 3.4], [1.923, 3.846, 3.4], [5.77, 7.693, 3.4], [5.77, 3.846, 3.4], [3.846, 3.846, 4.76], [3.846, 0.0, 4.76], [0.0, 3.846, 4.76], [0.0, 0.0, 4.76], [3.846, 5.773, 6.131], [3.845, 1.92, 6.13], [7.688, 5.769, 6.114], [7.69, 1.924, 6.114], [1.907, 1.878, 7.486], [1.907, 5.806, 7.485], [5.781, 1.938, 7.492], [5.781, 5.747, 7.494], [5.677, 7.689, 8.792], [1.993, 3.842, 8.755], [1.78, 7.686, 8.899], [5.855, 3.84, 8.901], [3.872, 3.841, 10.15], [0.177, 3.845, 10.19], [3.784, -0.006, 10.192], [7.045, -0.002, 10.663], [1.618, 7.694, 11.119], [4.078, 5.744, 11.593], [4.07, 1.935, 11.59], [0.325, 5.762, 11.648], [0.317, 1.928, 11.657], [6.019, 3.84, 12.298], [6.036, 6.431, 12.438], [0.906, 3.844, 12.58], [3.401, 3.84, 12.495], [6.03, 1.256, 12.439], [3.871, 7.686, 12.703], [2.16, 1.764, 12.992], [0.353, 7.691, 13.173], [2.164, 5.922, 12.99], [4.251, 5.655, 14.377], [7.813, 5.618, 14.437], [7.815, 2.065, 14.454], [4.252, 2.03, 14.368], [2.215, 3.841, 14.601], [5.989, 7.689, 14.567], [2.27, -0.004, 14.644], [6.012, 3.84, 14.926], [2.203, 5.757, 16.124], [2.211, 1.928, 16.125], [0.26, 7.679, 16.087], [4.141, 7.685, 16.196], [4.042, 3.835, 16.27], [6.029, 5.844, 16.269], [6.0, 1.836, 16.275], [0.347, 3.863, 16.274], [2.196, 3.845, 17.864], [2.188, -0.008, 17.764], [6.032, 3.846, 17.811], [6.048, -0.009, 17.873], [0.289, 5.788, 17.826], [0.288, 1.895, 17.765], [4.096, 5.777, 17.839], [4.094, 1.904, 17.858], [4.132, 3.851, 19.467], [4.086, -0.012, 19.485], [0.259, 3.815, 19.422], [0.3, 0.021, 19.46], [2.197, 5.796, 19.485], [2.164, 1.892, 19.461], [6.034, 5.748, 19.458], [6.072, 1.931, 19.435], [0.266, 1.925, 21.151], [0.264, 5.76, 21.053], [4.12, 1.923, 21.063], [4.12, 5.763, 21.097], [6.061, 3.824, 21.1], [6.064, 7.707, 21.073], [2.17, 3.823, 21.072], [2.172, 7.707, 21.142]]}, "structure_relaxed_in_r2scan": {"lattice_angstrom": [[7.693, 0.0, 0.0], [0.0, 7.693, 0.0], [2.193, -3.859, 39.137]], "species": ["Ni", "Ni", "Ni", "Ni", "Ni", "Ni", "Ni", "Ni", "Ga", "Ga", "Ga", "Ga", "Ti", "Ti", "Ti", "Ti", "Ni", "Ni", "Ni", "Ni", "Ni", "Ni", "Ni", "Ni", "Ti", "Si", "Si", "Si", "Si", "Ti", "Si", "Si", "Si", "Si", "Si", "Si", "Si", "Si", "Si", "Si", "Si", "Si", "Si", "Si", "Si", "Si", "Si", "Si", "Si", "Si", "Si", "Si", "Si", "Si", "Si", "Si", "Si", "Si", "Si", "Si", "Si", "Si", "Si", "Si", "Si", "Si", "Si", "Si", "Si", "Si", "Si", "Si", "Si", "Si", "Si", "Si", "Si", "Si", "Si", "Si", "Si", "Si", "Si", "Si", "Si", "Si", "Si", "Si", "Si", "Si", "Si", "Si", "Si", "Si", "Ni", "Si", "Si", "Si", "Si", "Ti", "Ni", "Ni", "Ni", "Ni", "Ni", "Ni", "Ni", "Ni", "Ti", "Ti", "Ti", "Ti", "Ga", "Ga", "Ga", "Ga", "Ni", "Ni", "Ni", "Ni", "Ni", "Ni", "Ni", "Ni", "Ti", "Ti", "Ti", "Ti", "Ga", "Ga", "Ga", "Ga", "Ni", "Ni", "Ni", "Ni", "Ni", "Ni", "Ni", "Ni", "Ti", "Ti", "Ti", "Ti", "Ga", "Ga", "Ga", "Ga"], "cartesian_positions_angstrom": [[1.954, 3.912, -16.468], [1.928, 7.644, -16.47], [3.931, 1.934, -16.456], [7.623, 1.91, -16.459], [7.712, 5.786, -16.345], [3.849, 5.778, -16.338], [5.773, 0.05, -16.314], [5.772, 3.805, -16.32], [1.93, 1.931, -15.071], [1.932, 5.777, -14.837], [5.782, 5.773, -14.876], [5.78, 1.93, -14.703], [3.725, 0.144, -14.581], [3.726, 3.715, -14.574], [0.139, 0.142, -14.573], [0.139, 3.717, -14.583], [7.606, 5.774, -13.31], [3.951, 5.777, -13.315], [5.78, 3.983, -13.143], [5.778, 7.567, -13.144], [1.932, 7.034, -12.69], [1.932, 4.516, -12.694], [4.506, 1.929, -12.573], [7.053, 1.929, -12.574], [1.933, 1.928, -12.47], [3.856, 7.63, -11.758], [0.006, 7.63, -11.756], [3.856, 3.92, -11.757], [7.701, 3.92, -11.757], [5.776, 5.775, -11.503], [3.916, 1.929, -10.299], [7.632, 1.929, -10.299], [3.764, 5.775, -10.132], [0.09, 5.774, -10.128], [1.927, 1.926, -9.0], [5.773, 1.925, -8.864], [5.773, 5.772, -8.76], [1.928, 5.773, -8.729], [1.926, 3.778, -7.502], [1.925, 0.073, -7.502], [5.771, 3.823, -7.472], [5.772, 0.027, -7.472], [3.844, 3.834, -6.123], [3.845, 0.013, -6.124], [0.005, 3.834, -6.124], [0.005, 0.013, -6.124], [3.846, 5.77, -4.76], [3.846, 1.923, -4.76], [0.0, 5.77, -4.76], [0.0, 1.923, -4.76], [5.77, 1.923, -3.4], [5.77, 5.77, -3.4], [1.923, 1.923, -3.4], [1.923, 5.77, -3.4], [5.77, 3.846, -2.04], [5.77, 7.693, -2.04], [1.923, 3.846, -2.04], [1.923, 7.693, -2.04], [0.0, 0.0, -0.68], [0.0, 3.846, -0.68], [3.846, 0.0, -0.68], [3.846, 3.846, -0.68], [0.0, 1.923, 0.68], [0.0, 5.77, 0.68], [3.846, 1.923, 0.68], [3.846, 5.77, 0.68], [1.923, 5.77, 2.04], [1.923, 1.923, 2.04], [5.77, 5.77, 2.04], [5.77, 1.923, 2.04], [1.923, 7.693, 3.4], [1.923, 3.846, 3.4], [5.77, 7.693, 3.4], [5.77, 3.846, 3.4], [3.846, 3.846, 4.76], [3.846, 0.0, 4.76], [0.0, 3.846, 4.76], [0.0, 0.0, 4.76], [3.845, 5.773, 6.13], [3.845, 1.919, 6.13], [7.683, 5.766, 6.115], [7.683, 1.926, 6.115], [1.902, 1.882, 7.478], [1.902, 5.805, 7.477], [5.775, 1.941, 7.499], [5.776, 5.747, 7.5], [5.667, 7.69, 8.801], [1.986, 3.843, 8.742], [1.771, 7.689, 8.876], [5.854, 3.844, 8.903], [3.857, 3.843, 10.154], [0.18, 3.843, 10.185], [3.738, -0.005, 10.154], [6.933, -0.003, 10.739], [1.531, 7.691, 11.107], [4.111, 5.761, 11.566], [4.106, 1.922, 11.562], [0.324, 5.756, 11.634], [0.321, 1.93, 11.639], [6.026, 3.841, 12.363], [6.049, 6.42, 12.495], [0.902, 3.843, 12.58], [3.411, 3.843, 12.454], [6.046, 1.266, 12.495], [3.847, 7.688, 12.658], [2.163, 1.775, 12.996], [0.375, 7.691, 13.206], [2.164, 5.911, 12.994], [4.272, 5.674, 14.344], [7.833, 5.604, 14.424], [7.832, 2.078, 14.439], [4.272, 2.009, 14.335], [2.25, 3.841, 14.602], [6.028, 7.688, 14.614], [2.294, -0.003, 14.66], [6.023, 3.839, 14.952], [2.229, 5.758, 16.142], [2.231, 1.927, 16.146], [0.287, 7.679, 16.102], [4.151, 7.683, 16.216], [4.052, 3.832, 16.293], [6.026, 5.834, 16.3], [5.988, 1.843, 16.302], [0.38, 3.87, 16.291], [2.204, 3.842, 17.89], [2.197, -0.007, 17.782], [6.052, 3.84, 17.824], [6.06, -0.006, 17.883], [0.302, 5.787, 17.838], [0.298, 1.897, 17.765], [4.106, 5.776, 17.858], [4.101, 1.903, 17.884], [4.136, 3.856, 19.48], [4.093, -0.018, 19.49], [0.271, 3.805, 19.447], [0.308, 0.026, 19.481], [2.205, 5.796, 19.505], [2.156, 1.887, 19.484], [6.051, 5.753, 19.475], [6.098, 1.924, 19.454], [0.277, 1.92, 21.194], [0.277, 5.761, 21.068], [4.128, 1.918, 21.068], [4.128, 5.765, 21.142], [6.066, 3.825, 21.12], [6.067, 7.703, 21.099], [2.183, 3.823, 21.101], [2.185, 7.703, 21.164]]}}, {"contact_face": "(100)", "contact_strains_percent": [4.3, 4.3], "area_angstrom2": 74.0, "formula": "Ga20Ni50Si83Ti21", "electron_barrier_eV": 0.37, "hole_barrier_eV": 0.74, "interface_energy_J_per_m2": 0.65, "rough_electron_barriers_at_the_semiconductors_upper_and_lower_faces_from_the_field_in_its_middle_eV": [0.29, 0.46], "depth_of_the_deepest_atom_whose_bonding_differs_from_the_bulks_angstrom": 5.5, "k_mesh": [4, 4, 1], "largest_force_eV_per_angstrom": 0.077, "relaxation_settled": true, "thickest_mixed_layer_angstrom": 2.8, "contact_atoms": 91, "contact_atoms_over_3.6_angstrom_from_the_semiconductors": 54, "structure_from_the_learned_potential": {"lattice_angstrom": [[3.846, 7.693, 0.0], [-7.693, 3.846, 0.0], [-4.151, -1.361, 36.941]], "species": ["Ni", "Ni", "Ni", "Ni", "Ni", "Ni", "Ni", "Ni", "Ga", "Ti", "Ga", "Ga", "Ti", "Ga", "Ti", "Ti", "Ni", "Ni", "Si", "Ni", "Si", "Ni", "Si", "Ni", "Ni", "Si", "Ni", "Ni", "Si", "Si", "Si", "Si", "Si", "Ni", "Si", "Si", "Si", "Si", "Si", "Si", "Si", "Si", "Si", "Si", "Si", "Si", "Si", "Si", "Si", "Si", "Si", "Si", "Si", "Si", "Si", "Si", "Si", "Si", "Si", "Si", "Si", "Si", "Si", "Si", "Si", "Si", "Si", "Si", "Si", "Si", "Si", "Si", "Si", "Si", "Si", "Si", "Si", "Si", "Si", "Si", "Si", "Si", "Si", "Si", "Si", "Si", "Si", "Si", "Si", "Si", "Si", "Si", "Si", "Si", "Si", "Si", "Si", "Si", "Si", "Ti", "Si", "Ni", "Si", "Si", "Si", "Si", "Ni", "Si", "Ni", "Si", "Si", "Ni", "Ni", "Ni", "Ni", "Ni", "Ni", "Si", "Ti", "Ti", "Ga", "Ti", "Ti", "Ga", "Ga", "Ga", "Ni", "Ni", "Ni", "Ni", "Ni", "Ni", "Ni", "Ni", "Ga", "Ga", "Ga", "Ga", "Ti", "Ti", "Ti", "Ti", "Ni", "Ni", "Ni", "Ni", "Ni", "Ni", "Ni", "Ni", "Ga", "Ga", "Ga", "Ga", "Ti", "Ti", "Ti", "Ti", "Ni", "Ni", "Ni", "Ni", "Ni", "Ni", "Ni", "Ni", "Ga", "Ga", "Ga", "Ga", "Ti", "Ti", "Ti", "Ti"], "cartesian_positions_angstrom": [[-1.543, 2.844, -15.199], [-3.61, 8.201, -15.122], [1.205, 3.536, -15.148], [-2.671, 5.471, -15.082], [-0.651, 9.224, -14.916], [-5.661, 4.296, -14.9], [3.195, 7.314, -14.85], [0.501, 6.715, -14.591], [-0.685, 4.672, -13.74], [-3.443, 3.586, -13.666], [1.591, 8.788, -13.634], [-4.645, 6.224, -13.615], [2.265, 5.106, -13.517], [-2.661, 10.018, -13.526], [-1.86, 7.288, -13.509], [0.291, 1.922, -13.439], [-0.447, 9.177, -12.381], [-5.756, 4.252, -12.311], [0.562, 6.914, -12.227], [3.145, 7.432, -12.195], [-3.642, 7.984, -11.616], [-1.999, 4.841, -11.608], [0.034, 3.764, -11.502], [-1.884, 2.16, -11.317], [-5.599, 6.677, -11.326], [-3.846, 3.564, -11.204], [1.988, 5.416, -11.106], [-1.41, 7.273, -10.97], [0.22, 1.312, -10.744], [-3.78, 10.089, -10.267], [-3.668, 5.846, -10.313], [-0.088, 9.057, -10.124], [-0.041, 5.704, -10.084], [-5.743, 3.805, -9.842], [-1.831, 1.854, -9.019], [-5.76, 5.934, -9.039], [-1.977, 9.498, -8.784], [2.002, 5.792, -8.792], [-1.956, 5.831, -8.741], [-1.925, 3.77, -7.567], [1.963, 7.736, -7.516], [-5.737, 3.89, -7.518], [1.912, 3.854, -7.485], [-1.966, 7.683, -7.332], [0.041, 7.712, -6.115], [-3.824, 3.844, -6.156], [-3.904, 7.679, -6.069], [-7.665, 3.859, -6.145], [-0.028, 3.836, -6.144], [0.0, 9.616, -4.76], [-3.846, 5.77, -4.76], [-3.846, 9.616, -4.76], [0.0, 1.923, -4.76], [0.0, 5.77, -4.76], [1.923, 5.77, -3.4], [-1.923, 1.923, -3.4], [-1.923, 5.77, -3.4], [-1.923, 9.616, -3.4], [-5.77, 5.77, -3.4], [1.923, 7.693, -2.04], [-1.923, 3.846, -2.04], [-1.923, 7.693, -2.04], [-5.77, 3.846, -2.04], [-5.77, 7.693, -2.04], [-3.846, 7.693, -0.68], [-7.693, 3.846, -0.68], [0.0, 3.846, -0.68], [0.0, 7.693, -0.68], [-3.846, 3.846, -0.68], [-3.846, 9.616, 0.68], [0.0, 1.923, 0.68], [0.0, 5.77, 0.68], [0.0, 9.616, 0.68], [-3.846, 5.77, 0.68], [-1.923, 5.77, 2.04], [-1.923, 9.616, 2.04], [-5.77, 5.77, 2.04], [1.923, 5.77, 2.04], [-1.923, 1.923, 2.04], [-1.923, 7.693, 3.4], [-5.77, 3.846, 3.4], [-5.77, 7.693, 3.4], [1.923, 7.693, 3.4], [-1.923, 3.846, 3.4], [0.0, 3.846, 4.76], [0.0, 7.693, 4.76], [-3.846, 3.846, 4.76], [-3.846, 7.693, 4.76], [-3.846, 11.539, 4.76], [-0.026, 5.756, 6.138], [0.069, 9.645, 6.132], [-3.91, 5.754, 6.128], [-3.848, 9.604, 6.05], [-0.07, 1.936, 6.169], [-1.918, 9.708, 7.361], [-5.831, 5.791, 7.466], [1.986, 5.686, 7.489], [-1.992, 5.662, 7.54], [-1.935, 2.042, 7.65], [-3.904, 7.711, 8.142], [-1.343, 7.755, 8.581], [0.059, 5.967, 8.707], [1.86, 7.645, 8.846], [-5.846, 3.75, 8.987], [1.246, 4.081, 9.304], [-1.61, 4.044, 9.333], [-5.626, 5.882, 9.672], [-3.962, 9.759, 9.676], [-2.217, 1.915, 10.007], [-0.627, 9.593, 10.106], [-3.447, 6.174, 10.214], [-0.054, 0.396, 10.139], [-3.851, 4.012, 10.265], [-2.35, 8.185, 10.502], [-0.026, 2.953, 10.862], [-4.824, 7.963, 10.925], [1.627, 6.755, 10.951], [-0.813, 6.276, 10.951], [-2.016, 4.09, 12.053], [-5.762, 5.808, 12.199], [-1.111, 1.147, 12.227], [-0.054, 8.313, 12.311], [-3.893, 9.915, 12.306], [0.96, 4.773, 12.298], [-4.766, 3.249, 12.424], [-2.885, 7.132, 12.54], [-0.888, 6.01, 13.496], [1.732, 6.844, 13.589], [-0.076, 2.969, 13.623], [-6.782, 4.043, 13.694], [-4.857, 7.861, 13.701], [-1.987, 9.112, 13.817], [-2.827, 2.322, 13.788], [-3.735, 5.17, 13.799], [-0.048, 7.988, 15.043], [-4.02, 9.841, 15.07], [-1.836, 4.185, 15.032], [-5.81, 5.982, 15.031], [-1.053, 1.098, 15.018], [-4.769, 3.252, 15.094], [0.903, 4.972, 15.055], [-2.804, 7.07, 15.133], [-0.082, 2.981, 16.424], [-3.773, 5.207, 16.47], [1.73, 6.885, 16.465], [-1.966, 9.084, 16.467], [-2.84, 2.227, 16.447], [-6.801, 4.062, 16.434], [-0.893, 6.046, 16.489], [-4.828, 7.855, 16.45], [0.923, 4.906, 17.83], [-2.816, 7.115, 17.844], [-1.055, 1.098, 17.809], [-4.775, 3.263, 17.81], [-3.934, 9.864, 17.821], [-0.068, 8.028, 17.824], [-5.812, 5.965, 17.823], [-1.92, 4.118, 17.826], [-6.809, 4.073, 19.193], [-2.896, 2.206, 19.175], [-4.813, 7.866, 19.205], [-0.94, 6.021, 19.211], [1.746, 6.867, 19.187], [-1.929, 9.097, 19.184], [-0.084, 2.985, 19.185], [-3.762, 5.247, 19.142], [-5.704, 6.003, 20.618], [-1.969, 4.182, 20.627], [-3.99, 9.827, 20.566], [-0.048, 7.89, 20.622], [-2.83, 7.078, 20.615], [0.895, 4.935, 20.607], [-4.755, 3.344, 20.52], [-1.081, 1.106, 20.574]]}, "structure_relaxed_in_r2scan": {"lattice_angstrom": [[3.846, 7.693, 0.0], [-7.693, 3.846, 0.0], [-4.116, -1.303, 36.917]], "species": ["Ni", "Ni", "Ni", "Ni", "Ni", "Ni", "Ni", "Ni", "Ga", "Ti", "Ga", "Ga", "Ti", "Ga", "Ti", "Ti", "Ni", "Ni", "Si", "Ni", "Si", "Ni", "Si", "Ni", "Ni", "Si", "Ni", "Ni", "Si", "Si", "Si", "Si", "Si", "Ni", "Si", "Si", "Si", "Si", "Si", "Si", "Si", "Si", "Si", "Si", "Si", "Si", "Si", "Si", "Si", "Si", "Si", "Si", "Si", "Si", "Si", "Si", "Si", "Si", "Si", "Si", "Si", "Si", "Si", "Si", "Si", "Si", "Si", "Si", "Si", "Si", "Si", "Si", "Si", "Si", "Si", "Si", "Si", "Si", "Si", "Si", "Si", "Si", "Si", "Si", "Si", "Si", "Si", "Si", "Si", "Si", "Si", "Si", "Si", "Si", "Si", "Si", "Si", "Si", "Si", "Ti", "Si", "Ni", "Si", "Si", "Si", "Si", "Ni", "Si", "Ni", "Si", "Si", "Ni", "Ni", "Ni", "Ni", "Ni", "Ni", "Si", "Ti", "Ti", "Ga", "Ti", "Ti", "Ga", "Ga", "Ga", "Ni", "Ni", "Ni", "Ni", "Ni", "Ni", "Ni", "Ni", "Ga", "Ga", "Ga", "Ga", "Ti", "Ti", "Ti", "Ti", "Ni", "Ni", "Ni", "Ni", "Ni", "Ni", "Ni", "Ni", "Ga", "Ga", "Ga", "Ga", "Ti", "Ti", "Ti", "Ti", "Ni", "Ni", "Ni", "Ni", "Ni", "Ni", "Ni", "Ni", "Ga", "Ga", "Ga", "Ga", "Ti", "Ti", "Ti", "Ti"], "cartesian_positions_angstrom": [[-1.585, 2.87, -15.185], [-3.664, 8.046, -15.114], [1.211, 3.501, -15.148], [-2.684, 5.44, -15.079], [-0.662, 9.196, -14.874], [-5.741, 4.208, -14.893], [3.161, 7.285, -14.808], [0.491, 6.733, -14.521], [-0.7, 4.661, -13.726], [-3.496, 3.59, -13.648], [1.568, 8.814, -13.632], [-4.699, 6.172, -13.657], [2.211, 5.068, -13.496], [-2.709, 9.942, -13.516], [-1.866, 7.238, -13.482], [0.284, 1.904, -13.443], [-0.459, 9.165, -12.343], [-5.766, 4.195, -12.336], [0.596, 6.951, -12.199], [3.096, 7.445, -12.161], [-3.631, 8.082, -11.604], [-1.953, 4.762, -11.524], [0.1, 3.786, -11.528], [-1.859, 2.162, -11.316], [-5.559, 6.645, -11.359], [-3.865, 3.561, -11.175], [1.954, 5.401, -11.081], [-1.441, 7.223, -10.988], [0.229, 1.319, -10.752], [-3.791, 10.077, -10.236], [-3.559, 5.94, -10.414], [-0.105, 9.044, -10.094], [-0.051, 5.695, -10.081], [-5.8, 3.808, -9.855], [-1.813, 1.855, -9.029], [-5.706, 5.93, -9.088], [-1.975, 9.534, -8.728], [2.018, 5.782, -8.772], [-1.956, 5.843, -8.72], [-1.926, 3.766, -7.575], [1.962, 7.738, -7.519], [-5.722, 3.893, -7.506], [1.921, 3.827, -7.491], [-1.97, 7.701, -7.319], [0.044, 7.716, -6.112], [-3.816, 3.845, -6.148], [-3.906, 7.679, -6.061], [-7.661, 3.86, -6.145], [-0.026, 3.834, -6.153], [0.0, 9.616, -4.76], [-3.846, 5.77, -4.76], [-3.846, 9.616, -4.76], [0.0, 1.923, -4.76], [0.0, 5.77, -4.76], [1.923, 5.77, -3.4], [-1.923, 1.923, -3.4], [-1.923, 5.77, -3.4], [-1.923, 9.616, -3.4], [-5.77, 5.77, -3.4], [1.923, 7.693, -2.04], [-1.923, 3.846, -2.04], [-1.923, 7.693, -2.04], [-5.77, 3.846, -2.04], [-5.77, 7.693, -2.04], [-3.846, 7.693, -0.68], [-7.693, 3.846, -0.68], [0.0, 3.846, -0.68], [0.0, 7.693, -0.68], [-3.846, 3.846, -0.68], [-3.846, 9.616, 0.68], [0.0, 1.923, 0.68], [0.0, 5.77, 0.68], [0.0, 9.616, 0.68], [-3.846, 5.77, 0.68], [-1.923, 5.77, 2.04], [-1.923, 9.616, 2.04], [-5.77, 5.77, 2.04], [1.923, 5.77, 2.04], [-1.923, 1.923, 2.04], [-1.923, 7.693, 3.4], [-5.77, 3.846, 3.4], [-5.77, 7.693, 3.4], [1.923, 7.693, 3.4], [-1.923, 3.846, 3.4], [0.0, 3.846, 4.76], [0.0, 7.693, 4.76], [-3.846, 3.846, 4.76], [-3.846, 7.693, 4.76], [-3.846, 11.539, 4.76], [-0.042, 5.748, 6.121], [0.049, 9.645, 6.143], [-3.894, 5.738, 6.122], [-3.87, 9.611, 6.044], [-0.056, 1.927, 6.177], [-1.952, 9.708, 7.367], [-5.81, 5.773, 7.469], [1.948, 5.695, 7.489], [-1.992, 5.633, 7.532], [-1.932, 2.021, 7.644], [-3.892, 7.729, 8.134], [-1.348, 7.74, 8.578], [0.006, 5.911, 8.725], [1.722, 7.639, 8.874], [-5.864, 3.72, 9.016], [1.297, 4.031, 9.201], [-1.59, 3.975, 9.261], [-5.629, 5.839, 9.684], [-3.988, 9.766, 9.664], [-2.211, 1.908, 10.05], [-0.622, 9.585, 10.102], [-3.436, 6.178, 10.211], [-0.097, 0.41, 10.117], [-3.824, 4.003, 10.254], [-2.353, 8.202, 10.501], [0.007, 3.009, 10.851], [-4.849, 7.962, 10.916], [1.637, 6.883, 11.017], [-0.81, 6.325, 10.945], [-2.01, 4.16, 12.034], [-5.726, 5.824, 12.199], [-1.039, 1.179, 12.248], [-0.019, 8.329, 12.338], [-3.871, 9.945, 12.287], [0.941, 4.841, 12.277], [-4.692, 3.28, 12.445], [-2.889, 7.223, 12.546], [-0.89, 6.107, 13.525], [1.734, 6.86, 13.611], [-0.052, 3.007, 13.614], [-6.719, 4.04, 13.709], [-4.912, 7.886, 13.674], [-1.966, 9.193, 13.84], [-2.744, 2.336, 13.786], [-3.7, 5.253, 13.777], [-0.035, 8.043, 15.061], [-4.033, 9.836, 15.056], [-1.832, 4.219, 15.02], [-5.789, 5.992, 15.03], [-1.011, 1.082, 15.012], [-4.689, 3.311, 15.106], [0.88, 4.975, 15.049], [-2.781, 7.143, 15.137], [-0.065, 2.988, 16.421], [-3.718, 5.274, 16.462], [1.725, 6.87, 16.442], [-1.945, 9.161, 16.482], [-2.8, 2.232, 16.449], [-6.763, 4.042, 16.425], [-0.917, 6.073, 16.484], [-4.851, 7.874, 16.43], [0.901, 4.895, 17.832], [-2.807, 7.194, 17.847], [-1.042, 1.063, 17.788], [-4.702, 3.31, 17.803], [-3.96, 9.864, 17.814], [-0.053, 8.046, 17.838], [-5.786, 5.966, 17.813], [-1.885, 4.134, 17.819], [-6.768, 4.072, 19.175], [-2.861, 2.226, 19.168], [-4.837, 7.894, 19.216], [-0.948, 6.051, 19.231], [1.716, 6.818, 19.208], [-1.914, 9.179, 19.172], [-0.077, 2.934, 19.169], [-3.712, 5.293, 19.112], [-5.67, 6.027, 20.619], [-1.946, 4.207, 20.631], [-4.002, 9.834, 20.564], [-0.062, 7.934, 20.623], [-2.815, 7.106, 20.608], [0.87, 4.887, 20.618], [-4.687, 3.417, 20.505], [-1.092, 1.038, 20.53]]}}, {"contact_face": "(100)", "contact_strains_percent": [-6.7, -6.7], "area_angstrom2": 74.0, "formula": "Ga20Ni52Si83Ti22", "electron_barrier_eV": 0.45, "hole_barrier_eV": 0.67, "interface_energy_J_per_m2": 0.3, "rough_electron_barriers_at_the_semiconductors_upper_and_lower_faces_from_the_field_in_its_middle_eV": [0.39, 0.51], "depth_of_the_deepest_atom_whose_bonding_differs_from_the_bulks_angstrom": 4.3, "k_mesh": [4, 4, 1], "largest_force_eV_per_angstrom": 0.118, "relaxation_settled": true, "thickest_mixed_layer_angstrom": 1.8, "contact_atoms": 94, "contact_atoms_over_3.6_angstrom_from_the_semiconductors": 52, "structure_from_the_learned_potential": {"lattice_angstrom": [[3.846, 7.693, 0.0], [-7.693, 3.846, 0.0], [-0.28, 1.647, 36.682]], "species": ["Ni", "Ni", "Ni", "Ni", "Ni", "Ni", "Ni", "Ni", "Ni", "Ni", "Ti", "Ga", "Ga", "Ti", "Ga", "Ga", "Ga", "Ti", "Ti", "Ti", "Ni", "Ni", "Ni", "Ni", "Si", "Ni", "Ni", "Ni", "Ni", "Ni", "Ni", "Si", "Si", "Si", "Si", "Ti", "Si", "Si", "Ni", "Si", "Si", "Si", "Si", "Si", "Si", "Si", "Si", "Si", "Si", "Si", "Si", "Si", "Si", "Si", "Si", "Si", "Si", "Si", "Si", "Si", "Si", "Si", "Si", "Si", "Si", "Si", "Si", "Si", "Si", "Si", "Si", "Si", "Si", "Si", "Si", "Si", "Si", "Si", "Si", "Si", "Si", "Si", "Si", "Si", "Si", "Si", "Si", "Si", "Si", "Si", "Si", "Si", "Si", "Si", "Si", "Si", "Si", "Si", "Si", "Si", "Si", "Si", "Si", "Si", "Si", "Si", "Si", "Si", "Si", "Ni", "Si", "Ti", "Si", "Ni", "Si", "Si", "Si", "Si", "Ni", "Ni", "Ni", "Ni", "Ni", "Ni", "Ni", "Ni", "Ni", "Ti", "Ga", "Ti", "Ga", "Ti", "Ti", "Ti", "Ga", "Ga", "Ga", "Ni", "Ni", "Ni", "Ni", "Ni", "Ni", "Ni", "Ni", "Ni", "Ni", "Ga", "Ga", "Ga", "Ga", "Ga", "Ti", "Ti", "Ti", "Ti", "Ti", "Ni", "Ni", "Ni", "Ni", "Ni", "Ni", "Ni", "Ni", "Ni", "Ni", "Ga", "Ga", "Ga", "Ga", "Ga", "Ti", "Ti", "Ti", "Ti", "Ti"], "cartesian_positions_angstrom": [[0.054, 7.686, -15.545], [-2.695, 8.167, -15.494], [2.815, 7.178, -15.485], [-5.29, 8.463, -15.487], [-5.724, 5.709, -15.466], [-0.299, 4.891, -15.466], [-3.124, 5.244, -15.436], [-0.669, 2.295, -15.437], [-2.296, 10.705, -15.434], [-3.448, 2.644, -15.361], [-1.51, 6.53, -14.081], [-4.149, 6.908, -13.957], [1.17, 6.106, -13.93], [1.642, 8.67, -13.929], [-7.272, 4.609, -13.883], [-1.869, 3.81, -13.87], [-1.138, 9.163, -13.835], [0.992, 3.45, -13.734], [-4.73, 4.165, -13.678], [-3.84, 9.612, -13.484], [-3.255, 2.503, -12.428], [-0.524, 5.131, -12.33], [-3.068, 5.429, -12.274], [-0.688, 2.369, -12.265], [-2.473, 7.685, -11.956], [-0.244, 7.617, -11.929], [3.821, 7.688, -11.61], [-4.67, 7.654, -11.603], [1.833, 6.099, -11.538], [-1.899, 9.839, -11.479], [-5.861, 5.512, -11.429], [1.743, 8.471, -11.245], [0.79, 3.803, -11.072], [-4.383, 3.867, -10.984], [-3.889, 9.536, -10.47], [-1.842, 3.836, -10.448], [-0.118, 6.044, -10.233], [-3.812, 6.065, -10.152], [0.105, 9.548, -10.136], [-0.054, 1.737, -10.038], [-1.847, 9.602, -9.017], [1.918, 5.809, -8.943], [-5.738, 5.709, -8.807], [-1.927, 5.85, -8.732], [-2.068, 1.867, -8.723], [1.914, 3.871, -7.555], [-5.777, 3.757, -7.524], [-1.921, 7.795, -7.473], [1.951, 7.641, -7.436], [-1.921, 3.864, -7.436], [0.004, 7.693, -6.114], [-3.881, 3.84, -6.128], [-3.869, 7.706, -6.141], [-7.66, 3.838, -6.111], [0.032, 3.854, -6.13], [0.0, 9.616, -4.76], [-3.846, 5.77, -4.76], [-3.846, 9.616, -4.76], [0.0, 1.923, -4.76], [0.0, 5.77, -4.76], [1.923, 5.77, -3.4], [-1.923, 1.923, -3.4], [-1.923, 5.77, -3.4], [-1.923, 9.616, -3.4], [-5.77, 5.77, -3.4], [1.923, 7.693, -2.04], [-1.923, 3.846, -2.04], [-1.923, 7.693, -2.04], [-5.77, 3.846, -2.04], [-5.77, 7.693, -2.04], [-3.846, 7.693, -0.68], [-7.693, 3.846, -0.68], [0.0, 3.846, -0.68], [0.0, 7.693, -0.68], [-3.846, 3.846, -0.68], [-3.846, 9.616, 0.68], [0.0, 1.923, 0.68], [0.0, 5.77, 0.68], [0.0, 9.616, 0.68], [-3.846, 5.77, 0.68], [-1.923, 5.77, 2.04], [-1.923, 9.616, 2.04], [-5.77, 5.77, 2.04], [1.923, 5.77, 2.04], [-1.923, 1.923, 2.04], [-1.923, 7.693, 3.4], [-5.77, 3.846, 3.4], [-5.77, 7.693, 3.4], [1.923, 7.693, 3.4], [-1.923, 3.846, 3.4], [0.0, 3.846, 4.76], [0.0, 7.693, 4.76], [-3.846, 3.846, 4.76], [-3.846, 7.693, 4.76], [-3.846, 11.539, 4.76], [-0.026, 5.756, 6.138], [-0.094, 9.621, 6.112], [-3.832, 5.775, 6.122], [-3.881, 9.605, 6.14], [0.076, 1.923, 6.086], [-1.922, 2.0, 7.279], [-5.733, 5.862, 7.49], [1.887, 5.728, 7.514], [-1.935, 5.763, 7.527], [-2.02, 9.695, 7.61], [1.974, 7.772, 8.616], [-1.634, 3.741, 8.819], [-1.948, 7.676, 8.899], [-5.606, 4.024, 8.905], [-3.916, 8.919, 8.976], [1.826, 3.829, 9.019], [-3.757, 1.896, 9.172], [-3.816, 11.02, 9.912], [-2.469, 5.538, 9.971], [-0.026, 2.719, 10.28], [0.521, 7.259, 10.391], [-3.77, 7.321, 10.631], [-4.155, 4.153, 10.777], [-0.186, 5.098, 10.881], [-1.431, 0.893, 10.881], [-2.076, 3.301, 11.008], [-1.499, 7.464, 11.082], [-6.411, 4.757, 11.122], [2.273, 6.011, 11.203], [1.784, 3.562, 11.322], [-2.857, 9.511, 11.34], [-0.128, 9.447, 11.57], [-2.131, 5.461, 12.647], [3.621, 7.382, 12.881], [0.028, 2.401, 12.922], [-4.91, 5.841, 12.995], [0.927, 7.686, 13.003], [-4.375, 8.478, 13.08], [-5.237, 3.215, 13.071], [0.61, 5.024, 13.131], [-2.546, 2.771, 13.27], [-1.737, 8.187, 13.281], [-6.445, 4.721, 14.657], [-3.302, 6.892, 14.643], [2.129, 6.217, 14.663], [-1.362, 1.157, 14.673], [-3.695, 4.376, 14.671], [-0.616, 6.534, 14.669], [1.676, 3.475, 14.679], [-2.951, 9.778, 14.698], [-0.997, 3.964, 14.691], [-0.2, 9.296, 14.702], [0.92, 7.745, 16.302], [-5.224, 3.154, 16.288], [0.136, 2.378, 16.318], [-2.154, 5.452, 16.347], [-4.447, 8.509, 16.278], [0.548, 5.054, 16.304], [-1.772, 8.129, 16.28], [3.614, 7.378, 16.351], [-2.54, 2.766, 16.292], [-4.858, 5.84, 16.316], [-0.622, 6.607, 17.947], [-2.896, 9.646, 17.928], [-1.414, 1.246, 17.941], [-3.692, 4.289, 17.933], [1.7, 3.531, 17.949], [-1.011, 3.908, 17.951], [-3.301, 7.001, 17.953], [2.064, 6.188, 17.928], [-0.237, 9.296, 17.954], [-6.367, 4.701, 17.926], [-2.522, 2.772, 19.617], [-4.856, 5.818, 19.576], [0.549, 5.059, 19.572], [-1.786, 8.132, 19.623], [3.619, 7.375, 19.471], [0.927, 7.749, 19.566], [-5.234, 3.162, 19.568], [0.158, 2.365, 19.587], [-2.17, 5.44, 19.607], [-4.456, 8.525, 19.596]]}, "structure_relaxed_in_r2scan": {"lattice_angstrom": [[3.846, 7.693, 0.0], [-7.693, 3.846, 0.0], [-0.244, 1.667, 36.719]], "species": ["Ni", "Ni", "Ni", "Ni", "Ni", "Ni", "Ni", "Ni", "Ni", "Ni", "Ti", "Ga", "Ga", "Ti", "Ga", "Ga", "Ga", "Ti", "Ti", "Ti", "Ni", "Ni", "Ni", "Ni", "Si", "Ni", "Ni", "Ni", "Ni", "Ni", "Ni", "Si", "Si", "Si", "Si", "Ti", "Si", "Si", "Ni", "Si", "Si", "Si", "Si", "Si", "Si", "Si", "Si", "Si", "Si", "Si", "Si", "Si", "Si", "Si", "Si", "Si", "Si", "Si", "Si", "Si", "Si", "Si", "Si", "Si", "Si", "Si", "Si", "Si", "Si", "Si", "Si", "Si", "Si", "Si", "Si", "Si", "Si", "Si", "Si", "Si", "Si", "Si", "Si", "Si", "Si", "Si", "Si", "Si", "Si", "Si", "Si", "Si", "Si", "Si", "Si", "Si", "Si", "Si", "Si", "Si", "Si", "Si", "Si", "Si", "Si", "Si", "Si", "Si", "Si", "Ni", "Si", "Ti", "Si", "Ni", "Si", "Si", "Si", "Si", "Ni", "Ni", "Ni", "Ni", "Ni", "Ni", "Ni", "Ni", "Ni", "Ti", "Ga", "Ti", "Ga", "Ti", "Ti", "Ti", "Ga", "Ga", "Ga", "Ni", "Ni", "Ni", "Ni", "Ni", "Ni", "Ni", "Ni", "Ni", "Ni", "Ga", "Ga", "Ga", "Ga", "Ga", "Ti", "Ti", "Ti", "Ti", "Ti", "Ni", "Ni", "Ni", "Ni", "Ni", "Ni", "Ni", "Ni", "Ni", "Ni", "Ga", "Ga", "Ga", "Ga", "Ga", "Ti", "Ti", "Ti", "Ti", "Ti"], "cartesian_positions_angstrom": [[0.055, 7.704, -15.528], [-2.673, 8.191, -15.506], [2.837, 7.167, -15.508], [-5.288, 8.432, -15.54], [-5.707, 5.701, -15.447], [-0.322, 4.866, -15.495], [-3.103, 5.214, -15.427], [-0.66, 2.3, -15.429], [-2.266, 10.731, -15.439], [-3.414, 2.63, -15.354], [-1.478, 6.526, -14.064], [-4.121, 6.917, -13.993], [1.179, 6.07, -14.015], [1.656, 8.637, -13.893], [-7.27, 4.597, -13.898], [-1.847, 3.811, -13.852], [-1.134, 9.188, -13.829], [1.018, 3.447, -13.704], [-4.721, 4.188, -13.614], [-3.849, 9.614, -13.479], [-3.237, 2.504, -12.43], [-0.493, 5.143, -12.293], [-3.026, 5.478, -12.273], [-0.686, 2.37, -12.26], [-2.501, 7.766, -11.952], [-0.291, 7.593, -11.881], [3.774, 7.694, -11.627], [-4.68, 7.607, -11.631], [1.823, 6.088, -11.637], [-1.905, 9.902, -11.487], [-5.872, 5.461, -11.37], [1.715, 8.458, -11.233], [0.8, 3.778, -11.058], [-4.32, 3.852, -10.957], [-3.912, 9.524, -10.492], [-1.811, 3.868, -10.443], [-0.081, 6.052, -10.191], [-3.82, 6.031, -10.138], [0.093, 9.518, -10.114], [-0.077, 1.734, -10.025], [-1.885, 9.622, -9.024], [1.918, 5.798, -8.925], [-5.747, 5.717, -8.788], [-1.929, 5.867, -8.72], [-2.059, 1.87, -8.714], [1.912, 3.872, -7.537], [-5.784, 3.762, -7.518], [-1.926, 7.825, -7.478], [1.953, 7.638, -7.43], [-1.924, 3.865, -7.436], [-0.001, 7.693, -6.116], [-3.878, 3.842, -6.129], [-3.868, 7.705, -6.137], [-7.663, 3.837, -6.107], [0.023, 3.854, -6.127], [0.0, 9.616, -4.76], [-3.846, 5.77, -4.76], [-3.846, 9.616, -4.76], [0.0, 1.923, -4.76], [0.0, 5.77, -4.76], [1.923, 5.77, -3.4], [-1.923, 1.923, -3.4], [-1.923, 5.77, -3.4], [-1.923, 9.616, -3.4], [-5.77, 5.77, -3.4], [1.923, 7.693, -2.04], [-1.923, 3.846, -2.04], [-1.923, 7.693, -2.04], [-5.77, 3.846, -2.04], [-5.77, 7.693, -2.04], [-3.846, 7.693, -0.68], [-7.693, 3.846, -0.68], [0.0, 3.846, -0.68], [0.0, 7.693, -0.68], [-3.846, 3.846, -0.68], [-3.846, 9.616, 0.68], [0.0, 1.923, 0.68], [0.0, 5.77, 0.68], [0.0, 9.616, 0.68], [-3.846, 5.77, 0.68], [-1.923, 5.77, 2.04], [-1.923, 9.616, 2.04], [-5.77, 5.77, 2.04], [1.923, 5.77, 2.04], [-1.923, 1.923, 2.04], [-1.923, 7.693, 3.4], [-5.77, 3.846, 3.4], [-5.77, 7.693, 3.4], [1.923, 7.693, 3.4], [-1.923, 3.846, 3.4], [0.0, 3.846, 4.76], [0.0, 7.693, 4.76], [-3.846, 3.846, 4.76], [-3.846, 7.693, 4.76], [-3.846, 11.539, 4.76], [-0.058, 5.776, 6.139], [-0.08, 9.618, 6.082], [-3.848, 5.758, 6.112], [-3.909, 9.617, 6.129], [0.06, 1.917, 6.097], [-1.948, 1.892, 7.307], [-5.741, 5.796, 7.502], [1.849, 5.713, 7.496], [-1.978, 5.746, 7.53], [-1.996, 9.613, 7.506], [1.93, 7.692, 8.736], [-1.651, 3.643, 8.81], [-2.319, 7.697, 8.855], [-5.715, 3.903, 8.885], [-4.036, 8.564, 10.011], [1.943, 3.841, 8.935], [-3.826, 1.823, 9.192], [-3.853, 10.839, 10.051], [-2.316, 5.465, 9.864], [-0.014, 2.694, 10.21], [0.41, 7.259, 10.506], [-3.822, 6.603, 10.981], [-4.14, 4.09, 10.661], [-0.197, 5.068, 10.962], [-1.393, 0.878, 10.931], [-2.069, 3.263, 11.03], [-1.692, 7.6, 10.985], [-6.366, 4.727, 11.106], [2.131, 6.117, 11.516], [1.778, 3.555, 11.26], [-2.634, 9.784, 11.653], [-0.06, 9.421, 11.626], [-2.079, 5.459, 12.707], [3.681, 7.448, 12.978], [0.073, 2.458, 12.85], [-4.868, 5.861, 13.125], [0.98, 7.748, 13.102], [-4.298, 8.445, 12.963], [-5.109, 3.257, 13.143], [0.63, 5.053, 13.205], [-2.484, 2.804, 13.32], [-1.659, 8.159, 13.29], [-6.414, 4.77, 14.677], [-3.239, 6.963, 14.751], [2.22, 6.2, 14.634], [-1.285, 1.209, 14.691], [-3.592, 4.419, 14.743], [-0.608, 6.541, 14.734], [1.743, 3.52, 14.719], [-2.881, 9.756, 14.651], [-0.931, 3.961, 14.761], [-0.157, 9.322, 14.761], [0.989, 7.757, 16.309], [-5.19, 3.183, 16.289], [0.195, 2.397, 16.364], [-2.093, 5.473, 16.403], [-4.39, 8.553, 16.317], [0.615, 5.082, 16.336], [-1.717, 8.17, 16.326], [3.674, 7.388, 16.352], [-2.481, 2.776, 16.34], [-4.809, 5.869, 16.346], [-0.564, 6.643, 17.97], [-2.849, 9.685, 17.988], [-1.358, 1.253, 17.987], [-3.658, 4.302, 17.938], [1.757, 3.555, 17.977], [-0.954, 3.921, 17.975], [-3.255, 7.02, 17.974], [2.131, 6.221, 17.992], [-0.191, 9.323, 17.988], [-6.32, 4.714, 17.968], [-2.471, 2.788, 19.659], [-4.802, 5.841, 19.611], [0.592, 5.073, 19.599], [-1.74, 8.15, 19.665], [3.675, 7.404, 19.524], [0.969, 7.774, 19.614], [-5.174, 3.193, 19.61], [0.216, 2.394, 19.631], [-2.127, 5.445, 19.622], [-4.401, 8.537, 19.64]]}}], "notes_on_the_results": {"notes": ["the chemical potentials given are in the middle of the range that the two crystals allow; the search could add or remove atoms at those, as if from a reservoir, and the interface energy includes what that gained; had the two crystals been their only source, with pure elements left over, the same cells would give about 1.1 J/m², or less if those elements reacted in turn", "in 2 of its 3 cells the two crystals have mixed, so the interface isn't abrupt: the barrier there is that of the mixed layer found, and not of the contact's own crystal and face, and the interface energy includes the heat of that reaction, as far as this thin cell and short search let it go"]}, "run_times": ["structure search with the learned potential PET-MAD, 5 runs (148 to 212 atoms): 613 to 1,097 s each on 16 vCPUs (AMD EPYC).", "r²SCAN relaxation in our DFT code, 3 runs (148 to 177 atoms): 141 to 542 s each on 16 vCPUs (AMD EPYC).", "r²SCAN single point in our DFT code (148 atoms): 901 s on 16 vCPUs (AMD EPYC).", "r²SCAN single point in our DFT code, 2 runs (174 to 177 atoms): 273 to 466 s each on 16 vCPUs (AMD EPYC, Intel Xeon)."]}